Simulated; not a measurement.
{"formula": "CsTlCrCl6", "space_group": "P312", "property": "magnetic ground state among collinear orders", "method": {"name": "r²SCAN+U+rVV10 (U = 1 eV on Cr)", "program": "dft", "known_error": "On oxides and halides with a U in our tests, it told rightly whether a magnet has a net moment or is an antiferromagnet in 158 of 184, missed measured ordered moments by 0.3 μB on average, and gave an order to 10 of 11 that really have none. Its competing phases and elements may have used any of our builds. Put on one zero, their energies agreed within 0.13 meV per atom in nine of ten, but about one magnetic run in fifty ended in another state."}, "notes": ["The moments are spins alone, and a site's is that within a sphere whose radius is about 0.4 of its atom's shortest bond.", "The values with spin–orbit coupling rest on a further run, with no atom moved and the spins started along c. All the others leave it out.", "In our tests on five chlorides and bromides, the gap in r²SCAN with a U was up to 1.5 eV too narrow."], "caution": "Some of these results are doubtful; see the notes after them.", "values": {"magnetic_order": "ferromagnetic", "kind_of_order_is_decided_in_this_method": false, "net_moment_μB_per_formula_unit": 2.0, "magnetisation_T": 0.078, "site_moments_μB": {"Tl": -0.26, "Cr": 2.69, "Cl": -0.09}, "with_spin_orbit": {"sizes_of_spin_moments_μB": {"Tl": 0.26, "Cr": 2.68}, "net_spin_moment_μB_per_formula_unit": 2.0}, "without_it_on_the_same_k_points": {"sizes_of_spin_moments_μB": {"Tl": 0.26, "Cr": 2.69}, "net_spin_moment_μB_per_formula_unit": 2.0}, "list_of_orders": [{"order": "spins opposed in none of the Cr–Cr pairs at 6.82 Å and all at 7.42 Å", "energy_meV_per_magnetic_atom": -0.3}, {"order": "spins opposed in none of the Cr–Cr pairs at 6.82 Å and half at 7.42 Å", "energy_meV_per_magnetic_atom": -0.1}, {"order": "parallel spins", "energy_meV_per_magnetic_atom": 0}, {"order": "spins opposed in 1/3 of the Cr–Cr pairs at 6.82 Å and all at 7.42 Å", "energy_meV_per_magnetic_atom": 38}]}, "structure": {"cell": {"a": 6.824, "c": 7.416}, "sites": [["Cs", "1a", 0, 0, 0], ["Tl", "1d", "1/3", "2/3", 0.5], ["Cr", "1f", "2/3", "1/3", 0.5], ["Cl", "6l", 0.3905, 0.0516, 0.6867]], "relaxed_in": "r²SCAN+U+rVV10 (U = 1 eV on Cr)", "starting_structure": "a calculated one from the Alexandria database"}, "ground_state": {"method": "r²SCAN+U+rVV10", "program": "dft", "energy_above_hull_meV_per_atom": 117}, "notes_on_the_results": {"notes": ["By their coarse meshes of k-points, the list's energies can be several meV off.", "The magnetic order is undecided, since the lowest states are too close to rank with confidence. One of them has opposed spins and no net moment, and the values are for another.", "No state is clearly lower than this one, of those found from seven collinear starts. The list's distances and energies, per Cr, are from rougher runs with fewer k-points, on the structure relaxed from parallel spins. With the full k-points, and relaxed only where that promised a gain, the best other state lies 0.3 meV per Cr lower. That is so slight that parallel spins are shown by convention. The gap depends on the order: in r²SCAN+U+rVV10 and on the same k-points, another state, with opposed spins and no net moment, has a gap that is 0.09 eV wider. The list leaves out further states, from +76 up.", "The electrons with a U may settle in several states, and this is the lowest that a search found in this cell."]}}